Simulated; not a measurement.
{"formula": "La2NiAg", "space_group": "P4/mmm", "property": "plasma frequency and Fermi velocity", "method": {"name": "r²SCAN", "program": "The DFT code and BoltzTraP2 26.3.1", "known_error": "In our tests on 28 metals, its plasma frequencies missed the measured ones by 13% in the median and were mostly too high, most of all in the magnets Fe and FeSn, at 1.7 and 2.6 times the measured."}, "notes": ["BoltzTraP2 interpolated the bands from 495 irreducible k-points. The sums over the Fermi surface are at 300 K, without spin–orbit coupling. The plasma frequency is Drude's, unscreened. All electrons are taken to have one mean free path λ, which isn't calculated. Correlations that make electrons heavier are left out."], "caution": "The crystal's structure or ground state is in some doubt; see the notes after the results.", "values": {"plasma_frequency_eV": 4.76, "rms_fermi_velocity_1e5_m_per_s": 4.31, "resistivity_times_mean_free_path_1e-16_ohm_m2": 10.2, "lowest_plasma_frequency_eV": 4.65, "highest_plasma_frequency_eV": 4.81, "resistivity_times_mean_free_path_along_best_axis_1e-16_ohm_m2": 9.86, "resistivity_times_mean_free_path_along_worst_axis_1e-16_ohm_m2": 11.0}, "structure": {"cell": {"a": 3.621, "c": 7.552}, "sites": [["La", "2g", 0, 0, 0.2218], ["Ni", "1c", 0.5, 0.5, 0], ["Ag", "1d", 0.5, 0.5, 0.5]], "relaxed_in": "r²SCAN", "starting_structure": "a calculated one from the Alexandria database"}, "ground_state": {"method": "r²SCAN", "program": "dft", "energy_above_hull_meV_per_atom": 53, "magnetic_order": "none"}, "notes_on_the_results": {"notes": ["The plasma frequency is 4.81 eV in the ab plane and 4.65 along c, with a root mean square of 4.76. On their own k-mesh, these sums have 1.15 states per eV and atom at the Fermi level.", "The resistivity times λ is 9.86 × 10⁻¹⁶ Ω m² in the ab plane and 11.0 along c, with a harmonic mean of 10.2.", "The remaining notes are on the crystal's structure and ground state.", "Another structure of this formula, one built by analogy with a form of La₂CoAg, in space group P2_1/m, lies 49 meV per atom below the crystal."]}, "run_times": {"this_property": ["r²SCAN single point with band energies, 5 runs (4 atoms, 432 k-points): from 12 s (bands at 195 k-points) to 39 s (bands at 495 k-points) on 4 vCPUs (Intel Xeon), summing to 1.9 min.", "BoltzTraP2, band interpolation and Boltzmann transport, 3 runs (4 atoms, 4 bands): from 6 s (84 irreducible k-points) to 7 s (495 irreducible k-points) on 4 vCPUs (AMD EPYC), summing to 20 s.", "Together these used 8.7 vCPU-minutes."]}}